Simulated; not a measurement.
{"material": "amorphous Hf₅₂Si₂₆La₂₂ oxide", "family": "amorphous high-κ oxides", "design": {"base": "Hf", "second": "La", "second_percent": 22, "third": "Si", "third_percent": 26, "fourth": null, "fourth_percent": 0, "nitrogen": 0}, "nominal_atomic_percent": {"Hf": 17.99, "La": 7.61, "O": 65.4, "Si": 9.0}, "method": "One cell of this glass, which learned potentials quenched from the melt and DFT then relaxed. One cell's values scatter about the glass's. Springs kept the hot anions from pairing. So fast a quench leaves more disorder than a real glass has, and the composition may really crystallise or unmix. VASP then calculated the cells in r²SCAN+rVV10 at one k-point, without spin. A cell counts as relaxed if no force is over 0.15 eV/Å. A learned potential proposes how the ions follow a strain or a field, and directions in which it slides are pinned. That can leave one cell's modulus a fifth too high. The moduli are Voigt's averages, an upper bound. Neighbours are counted within 1.32 times the cation's usual distance to its three nearest anions, and their means are over the cations. The mean bond length averages each kind of bond's median. The formation energy is from the elements' crystals and molecules, whose runs had their own cutoff and k-meshes, with no correction. The electrons' responses are plain r²SCAN's. The spectrum is of independent electrons on a finer mesh, with the empty bands raised by HSE06's shift. Tauc's line is fitted where α is 30,000 to 200,000 per cm, and no gap is given where it ends well below the cells' lowest transitions. The index is at 633 nm, from ε∞ in a finite field, with that spectrum's dispersion.", "check_against_measurements": {"summary": "Against measurements on dense films and bulk glasses of oxides and oxynitrides, this method's mean error, and its root-mean-square error in a change, were: density 1% low and 5% (45 cases); Young's modulus 18% low and 21% (29 cases); index 1% high and 3% (34 cases); dielectric constant κ 3% low and 37% (76 cases); Tauc gap 13% low and 23% (31 cases, and 1 with no value). Over amorphous materials of all sorts, they were 1% high and 2% for 50 bond lengths, and 1% high and 13% for 53 coordination numbers. No formation energy or thermal conductivity was compared.", "properties": {"density": {"bar": "met", "least_change_taken_as_resolved": "12%"}, "Young's modulus": {"bar": "missed, with an error in a change of 21% (23% among films), against a bar of 11% and 64% for predicting no change", "least_change_taken_as_resolved": "26%"}, "refractive index": {"bar": "missed, with an error in a change of 4.1% among films, against a bar of 3.5% and 19% for predicting no change", "least_change_taken_as_resolved": "7%"}, "dielectric constant κ": {"bar": "missed, with an error in a change of 37% (45% among films), against a bar of 15% and 90% for predicting no change", "least_change_taken_as_resolved": "57%"}, "Tauc gap": {"bar": "missed, with an error in a change of 23%, against a bar of 9% and 39% for predicting no change", "least_change_taken_as_resolved": "26%"}, "mean bond length": {"bar": "missed, with an error in a change of 2.7% among films, against a bar of 2% and 22% for predicting no change", "least_change_taken_as_resolved": "4%"}, "mean coordination number": {"bar": "missed, with an error in a change of 13% (15% among films), against a bar of 10% and 69% for predicting no change", "least_change_taken_as_resolved": "17%"}}}, "atoms_in_the_cell": {"Hf": 18, "La": 8, "O": 66, "Si": 9}, "density_g_per_cm3": 7.025, "youngs_modulus_gpa": 109.182, "mean_coordination": 6.057, "mean_bond_length_angstrom": 2.15, "formation_energy_ev_per_atom": -3.562, "static_dielectric_constant": 15.876, "refractive_index": 1.95, "tauc_gap_ev": 5.804, "bulk_modulus_gpa": 97.373, "shear_modulus_gpa": 41.573, "electronic_dielectric_constant": 3.709, "hse06_gap_between_levels_at_gamma_ev": 5.413, "failures": [], "structure_from_the_learned_potential": {"cubic_cell_side_angstrom": 11.074, "positions_angstrom": {"Hf": [[3.858, 5.774, 0.53], [10.829, 0.665, 10.827], [1.982, 4.725, 8.373], [9.684, 8.73, 8.529], [9.869, 0.54, 6.976], [7.346, 7.619, 10.527], [10.232, 4.05, 3.054], [8.055, 3.327, 5.93], [1.334, 7.25, 3.381], [0.356, 3.095, 5.99], [6.543, 9.785, 8.086], [10.45, 6.296, 5.744], [1.596, 9.64, 8.946], [0.905, 9.966, 1.726], [5.432, 2.502, 10.95], [1.091, 9.786, 5.613], [7.936, 10.79, 0.858], [5.79, 7.625, 2.369]], "La": [[5.808, 3.134, 3.263], [7.653, 9.382, 4.367], [0.089, 6.27, 10.99], [3.499, 1.385, 6.443], [1.992, 2.752, 1.97], [4.249, 8.184, 5.941], [9.157, 3.534, 9.365], [4.23, 10.091, 0.186]], "O": [[2.595, 0.582, 8.622], [7.213, 8.836, 1.568], [5.662, 2.63, 6.603], [6.944, 6.32, 1.06], [9.619, 2.019, 5.45], [8.916, 1.216, 10.792], [4.984, 6.593, 10.063], [9.102, 4.939, 0.241], [0.687, 0.9, 1.643], [6.86, 4.689, 4.901], [3.675, 1.342, 10.88], [6.813, 3.631, 0.893], [4.177, 3.781, 0.857], [8.044, 0.133, 2.797], [3.186, 6.697, 4.332], [0.826, 9.334, 3.637], [10.522, 2.315, 7.773], [6.383, 2.833, 9.251], [0.804, 0.691, 6.023], [0.671, 5.059, 6.68], [3.672, 3.912, 3.958], [6.101, 7.252, 4.375], [0.819, 3.205, 4.037], [1.145, 2.087, 10.373], [2.384, 5.646, 10.371], [6.627, 9.603, 10.275], [1.627, 10.294, 10.899], [7.957, 1.863, 7.466], [10.021, 10.206, 0.931], [9.724, 4.398, 5.205], [0.845, 7.624, 5.414], [6.149, 0.835, 0.719], [5.005, 5.649, 2.61], [9.454, 6.872, 7.495], [9.163, 10.931, 4.966], [3.126, 8.495, 9.779], [3.002, 10.399, 2.204], [10.559, 9.541, 6.779], [4.98, 8.391, 8.145], [8.256, 4.661, 7.433], [2.479, 5.649, 2.222], [7.631, 8.03, 8.446], [6.196, 9.623, 6.111], [8.452, 10.395, 7.952], [3.239, 6.399, 7.936], [4.39, 1.108, 3.677], [4.25, 7.783, 1.221], [0.298, 4.142, 1.464], [2.388, 9.35, 7.098], [0.435, 8.042, 9.079], [8.553, 6.983, 4.919], [3.179, 10.222, 4.886], [6.703, 6.513, 6.744], [5.609, 0.543, 8.21], [5.187, 9.504, 3.316], [8.284, 4.714, 2.709], [7.585, 5.861, 9.442], [0.196, 4.721, 9.262], [7.396, 1.975, 4.454], [0.99, 7.898, 1.503], [3.217, 3.203, 9.169], [10.918, 6.045, 3.619], [10.806, 10.698, 9.04], [2.194, 3.122, 6.851], [9.564, 2.161, 2.912], [9.24, 7.994, 10.463]], "Si": [[3.597, 5.407, 3.421], [3.976, 10.626, 3.504], [6.365, 1.954, 7.88], [2.592, 1.806, 9.704], [7.81, 4.897, 1.19], [4.021, 7.363, 8.998], [8.812, 1.205, 3.974], [7.119, 6.259, 5.187], [7.886, 6.282, 7.903]]}}, "structure_relaxed_by_dft": {"cubic_cell_side_angstrom": 11.001, "positions_angstrom": {"Hf": [[3.828, 5.75, 0.556], [10.75, 0.695, 10.729], [2.005, 4.678, 8.317], [9.615, 8.663, 8.48], [9.797, 0.526, 6.924], [7.284, 7.591, 10.49], [10.188, 4.016, 3.013], [8.014, 3.296, 5.867], [1.333, 7.198, 3.348], [0.375, 3.053, 5.968], [6.485, 9.754, 8.039], [10.411, 6.252, 5.718], [1.588, 9.57, 8.883], [0.839, 9.898, 1.697], [5.306, 2.532, 10.784], [1.081, 9.72, 5.558], [7.835, 10.761, 0.795], [5.74, 7.576, 2.362]], "La": [[5.8, 3.075, 3.183], [7.585, 9.332, 4.351], [0.095, 6.233, 10.892], [3.523, 1.329, 6.388], [2.041, 2.692, 1.983], [4.202, 8.084, 5.95], [9.032, 3.521, 9.321], [4.196, 10.03, 0.203]], "O": [[2.632, 0.538, 8.589], [7.145, 8.778, 1.505], [5.604, 2.612, 6.531], [6.917, 6.282, 1.088], [9.572, 1.995, 5.38], [8.83, 1.248, 10.662], [5.006, 6.582, 10.043], [9.072, 4.895, 0.288], [0.653, 0.915, 1.601], [6.789, 4.649, 4.873], [3.572, 1.321, 10.922], [6.736, 3.612, 0.82], [4.139, 3.766, 0.889], [7.966, 0.118, 2.759], [3.171, 6.617, 4.342], [0.767, 9.271, 3.598], [10.416, 2.321, 7.713], [6.397, 2.886, 9.159], [0.817, 0.704, 5.985], [0.744, 5.037, 6.619], [3.664, 3.839, 3.94], [6.051, 7.225, 4.354], [0.824, 3.164, 4.009], [1.123, 2.114, 10.217], [2.412, 5.621, 10.256], [6.61, 9.608, 10.21], [1.584, 10.247, 10.817], [7.893, 1.816, 7.378], [9.91, 10.161, 0.881], [9.694, 4.366, 5.192], [0.885, 7.575, 5.371], [6.06, 0.89, 0.688], [4.985, 5.603, 2.603], [9.382, 6.813, 7.448], [9.157, 10.831, 4.899], [3.085, 8.42, 9.749], [2.932, 10.348, 2.193], [10.486, 9.452, 6.722], [4.948, 8.378, 8.142], [8.161, 4.631, 7.364], [2.464, 5.605, 2.228], [7.555, 7.979, 8.404], [6.102, 9.62, 6.073], [8.394, 10.314, 7.888], [3.283, 6.352, 7.864], [4.328, 1.106, 3.678], [4.167, 7.738, 1.254], [0.35, 4.096, 1.448], [2.386, 9.288, 7.049], [0.437, 7.958, 8.998], [8.501, 6.928, 4.9], [3.147, 10.11, 4.847], [6.613, 6.487, 6.711], [5.541, 0.583, 8.212], [5.157, 9.461, 3.249], [8.193, 4.606, 2.715], [7.568, 5.809, 9.412], [0.215, 4.693, 9.17], [7.344, 1.921, 4.426], [0.991, 7.842, 1.468], [3.381, 3.132, 9.181], [10.831, 6.01, 3.587], [10.731, 10.624, 8.949], [2.194, 3.054, 6.912], [9.504, 2.133, 2.849], [9.187, 7.95, 10.408]], "Si": [[3.586, 5.341, 3.426], [3.932, 10.549, 3.474], [6.317, 1.97, 7.821], [2.597, 1.773, 9.654], [7.746, 4.843, 1.191], [4.011, 7.313, 8.971], [8.766, 1.176, 3.915], [7.057, 6.215, 5.159], [7.808, 6.243, 7.862]]}}, "run_times": ["melt and quench on the learned potential PET-MAD-S 1.6 (with VASP's single points, to correct its pressure), 6 runs (96 to 101 atoms): 4,659 to 8,753 s each on 4 vCPUs (AMD EPYC, Intel Xeon).", "r²SCAN+rVV10 relaxation in VASP, 6 runs (96 to 101 atoms): 465 to 3,992 s each on 16 vCPUs (AMD EPYC).", "r²SCAN response to a field in VASP, 4 runs (96 to 101 atoms): 1,265 to 2,604 s each on 16 vCPUs (AMD EPYC, Intel Xeon).", "r²SCAN+rVV10 force constants in VASP, 4 runs (96 to 101 atoms): 680 to 2,619 s each on 16 vCPUs (AMD EPYC, Intel Xeon).", "r²SCAN+rVV10 elastic constants in VASP, 6 runs (96 to 101 atoms): 1,608 to 3,398 s each on 16 vCPUs (AMD EPYC, Intel Xeon).", "HSE06 levels in VASP, 4 runs (96 to 101 atoms): 178 to 371 s each on 16 vCPUs (AMD EPYC, Intel Xeon).", "r²SCAN optical spectrum in VASP, 4 runs (96 to 101 atoms): 970 to 1,232 s each on 16 vCPUs (AMD EPYC, Intel Xeon)."]}